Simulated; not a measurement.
{"film": "amorphous Na₂Si₂O₅", "guest": "Fe", "charge": "+2", "method": "Plane-wave PAW DFT in our DFT code, at Γ, in fixed periodic cells with one added atom of the guest. Many starts were proposed by a learned potential, and r²SCAN found every structure here, with a cutoff of 330 eV, coarse grids and a held total spin. Energies are single points at those structures, with a free spin and the program's search for lower electronic states, in r²SCAN, r²SCAN+rVV10 and PBEsol at 570 eV, and in HSE06 and DD-PBE0 at 510 eV. (The cutoffs are smooth, and the program's warnings quote their upper ends, 10% higher.) Another method may prefer another site, spin or path than r²SCAN's. DD-PBE0 is PBE0 with 1/ε∞ of exact exchange, here 0.44. A full shell with a wide gap was tested for a magnetic state only in r²SCAN. There is no spin–orbit coupling, and no thermal or zero-point term. A cell's highest filled and lowest empty Kohn–Sham levels are given where they lie at the guest, shifted for its images, which can put them outside the gap.", "cells": "The film is modelled by 6 periodic cells, with no surface, which were chosen from 8 for a low energy, a wide gap and few dangling bonds. First the learned potential PET-MAD-S 1.6 quenched them from the melt at a median rate of about 70 K/ps, with springs to keep hot anions from pairing. r²SCAN, in an earlier build of our DFT code, then aged each by keeping whichever of over 100 local disturbances lowered it, and r²SCAN+rVV10 relaxed it to zero stress. This record uses 2 of them.", "check_against_measurements": "This film and charge haven't been checked. In the method's main check, which it missed, singly charged ions' barriers in SiO₂ and As₂Se₃ were about a quarter too low. Six looser comparisons were from 56% too low to 31% too high, and four disputed or doubtful measurements were missed by factors of 2 to 9.", "known_errors": "Cells' barriers scatter by a median 21% of their mean. A missed chain leaves a barrier too high, and a missed site too low. Searched twice as hard from another seed, 11 barriers under 2.8 eV moved by a mean of 7% (37% at worst). Higher ones are usually too high: 11 moved by a mean of 12% (39% at worst), mostly downwards. The RPA, at r²SCAN's structures, differed from 113 full shells' barriers by a mean of 4%, and VASP's r²SCAN from 14 barriers by 1%. In cells four times as large, 9 barriers at charge +1 moved by a mean of 1.4%, and 3 other saddles weren't found again. Real films have rarer and deeper traps, and other defects, than a few small cells do.", "film_alone": {"atoms_in_a_cell": {"Na": 24, "O": 60, "Si": 24}, "density_g_per_cm3": 2.49, "r²SCAN_permittivity_at_Γ_as_a_median_of_three_cells": {"static": 5.92, "optical": 2.27}, "gap_at_Γ_eV": {"r²SCAN": 4.28, "r²SCAN+rVV10": 4.16, "PBEsol": 3.69, "HSE06": 5.36, "DD-PBE0": 8.0}}, "definitions": "A cell's barrier is the highest top on the lowest chain of hops found that takes the guest from its lowest site to a site at least 10 Å away, and counts from the lowest site. The search, in r²SCAN, pulled the guest from the low sites in many directions, ran elastic bands between some of them, converged the saddles that mattered, and relaxed to both sides of each. The other methods were run only at the first site and r²SCAN's one or two highest tops, so they can miss their own highest. It's that atom's own barrier, with no field and no other defect. The charge is the whole cell's, and the barrier has no correction for its images. The film's strain energy is that of its atoms as they stand, with the guest taken away, over the untouched film. Its lasting change compares the last site with the first, each emptied and relaxed. Two of the film's atoms count as bonded up to 0.33 Å over their covalent radii's sum, unless both are Si, Ge, B or P and they share two or more N, O or C neighbours. A bond is listed as broken or made only if their distance also changes by over 0.5 Å, and a metal's contacts with metals, Si or Ge aren't listed.", "this_charge's_mean_energy_over_the_stablest_at_mid-gap_eV": {"r²SCAN": 0.0, "HSE06": 0.0}, "mean_barrier_eV": {"r²SCAN": 2.22, "r²SCAN+rVV10": 2.22, "PBEsol": 2.19, "HSE06": 2.2, "DD-PBE0": 2.24}, "methods_spread_percent_of_r²SCAN's": 2, "methods_agree_on_the_cells'_order": true, "rates": {"about": "log₁₀ of the rate a second of such a move, from each method's mean barrier, with an assumed prefactor of 10¹³ a second, no field, and the film and the charge unchanged. An error of 0.2 eV is 1.5 powers of ten at 400 °C.", "100 °C": {"r²SCAN": -17.0, "r²SCAN+rVV10": -17.0, "PBEsol": -16.6, "HSE06": -16.7, "DD-PBE0": -17.3, "r²SCAN's_slowest_and_fastest_cells": [-17.2, -16.9]}, "400 °C": {"r²SCAN": -3.6, "r²SCAN+rVV10": -3.6, "PBEsol": -3.4, "HSE06": -3.5, "DD-PBE0": -3.8, "r²SCAN's_slowest_and_fastest_cells": [-3.7, -3.6]}}, "by_cell": {"cell 1": {"search": "11 paths that a learned potential proposed, 652 pulls (5 of them drawing together atoms of the film that had lost a bond) and 18 bands met 339 sites and 82 converged saddles, in 33,862 force calls, of which the last 7,656 gained little or nothing. It had gone on from a lower site that was found after it first ended.", "barrier_eV": {"r²SCAN": 2.21, "r²SCAN+rVV10": 2.22, "PBEsol": 2.2, "HSE06": 2.1, "DD-PBE0": 2.13}, "r²SCAN": {"lowest_site": {"film's_bonds_changed": {"broken": {"Na–O": 21, "Si–O": 1}, "made": {"Na–O": 20, "Si–O": 1}}, "neighbours_Å": "O 1.97, O 2.01, O 2.02, O 2.07, Na 3.09", "guest's_Bader_charge_e": 1.4, "cell's_moment_μB": 4.0, "guest's_Hirshfeld_moment_μB": 3.62, "highest_filled_level": {"over_the_film's_valence_edge_eV": 0.86, "share_on_the_guest": 0.86}, "lowest_empty_level": {"over_the_film's_valence_edge_eV": 2.96, "share_on_the_guest": 0.87}, "film's_strain_energy_eV": 4.36, "atoms_within_3.6_Å_of_the_guest_xyz": "O -0.32 1.89 -0.45; O 1.96 0.44 0.00; O -2.01 -0.11 -0.19; O 0.01 -2.04 0.36; Si -2.71 0.34 1.19; Si 0.10 2.44 -1.89; Na 0.59 0.65 2.96; O -1.78 0.51 2.48; Si 2.50 1.83 -0.62; Na 1.53 -2.53 -1.21; Na -2.13 -2.33 -0.68; O 1.74 2.13 -2.10; Si 0.08 -3.14 1.51; O -0.65 1.55 -3.10"}, "highest_top": {"distance_from_the_lowest_site_Å": 6.9, "film's_bonds_changed_since_then": {"broken": {"Na–O": 20}, "made": {"Na–O": 20}}, "neighbours_Å": "O 1.86, O 1.98, O 2.31, O 2.47", "guest's_Bader_charge_e": 1.42, "cell's_moment_μB": 4.0, "guest's_Hirshfeld_moment_μB": 3.63, "highest_filled_level": {"over_the_film's_valence_edge_eV": 0.43, "share_on_the_guest": 0.91}, "lowest_empty_level": {"over_the_film's_valence_edge_eV": 2.25, "share_on_the_guest": 0.82}, "film's_strain_energy_eV": 4.67, "atoms_within_3.6_Å_of_the_guest_xyz": "O 0.04 -1.72 0.71; O 0.74 1.79 0.42; O 0.40 1.12 -1.98; O -2.17 -0.52 -1.05; Si 0.30 2.48 -0.98; O -1.33 2.69 -0.72; Na -2.32 -1.63 1.36; O 2.29 -0.02 2.23; O 2.81 0.06 -1.56; Si 1.82 0.65 -2.70; Si 0.41 -3.24 1.03; Na -0.61 2.87 1.87; O -0.05 0.68 3.46; O 2.37 -2.47 -1.02"}, "hops": [{"top_eV": 1.0, "neighbours_at_the_top_Å": "O 1.95, O 2.02, O 2.09, O 2.16", "next_site_eV": 0.84, "neighbours_there_Å": "O 1.96, O 2.07, O 2.08, O 2.12", "guest_moves_Å": 1.3, "film's_largest_move_Å": 1.3, "lesser_sites_passed": 1}, {"top_eV": 2.03, "neighbours_at_the_top_Å": "O 1.94, O 2.05, O 2.08, O 2.29, Na 2.87, Na 2.89", "next_site_eV": 1.1, "neighbours_there_Å": "O 1.93, O 1.95, O 1.97, Na 3.36", "guest_moves_Å": 1.9, "film's_largest_move_Å": 3.5, "lesser_sites_passed": 2}, {"top_eV": 2.09, "neighbours_at_the_top_Å": "O 1.86, O 1.87, O 2.21", "next_site_eV": 0.9, "neighbours_there_Å": "O 1.89, O 1.94, O 2.03, O 2.21", "guest_moves_Å": 4.9, "film's_largest_move_Å": 2.6, "lesser_sites_passed": 5}, {"top_eV": 1.68, "neighbours_at_the_top_Å": "O 1.86, O 2.01, O 2.05, O 2.52, Na 3.01", "next_site_eV": 0.68, "neighbours_there_Å": "O 1.95, O 1.99, O 2.03, O 2.18", "guest_moves_Å": 1.9, "film's_largest_move_Å": 2.8, "lesser_sites_passed": 1}, {"top_eV": 2.21, "neighbours_at_the_top_Å": "O 1.86, O 1.98, O 2.31, O 2.47", "next_site_eV": 1.1, "neighbours_there_Å": "O 1.85, O 1.87, O 1.89, Na 2.92", "guest_moves_Å": 2.6, "film's_largest_move_Å": 2.5, "lesser_sites_passed": 5}, {"top_eV": 1.7, "neighbours_at_the_top_Å": "O 1.91, O 1.92, O 1.95, Na 2.90, Na 2.95, Na 3.53", "next_site_eV": 1.18, "neighbours_there_Å": "O 1.91, O 1.95, O 2.09, O 2.15, Na 2.88", "guest_moves_Å": 2.5, "film's_largest_move_Å": 2.0, "lesser_sites_passed": 1}], "film's_bonds_changed_at_the_end": {"broken": {"Na–O": 22}, "made": {"Na–O": 21}}, "lasting_change_in_the_film_eV": 0.11}}, "cell 2": {"search": "7 paths that a learned potential proposed, 338 pulls (4 of them drawing together atoms of the film that had lost a bond) and 12 bands met 224 sites and 65 converged saddles, in 20,247 force calls, of which the last 4,353 gained little or nothing. It had gone on from a lower site that was found after it first ended.", "barrier_eV": {"r²SCAN": 2.23, "r²SCAN+rVV10": 2.22, "PBEsol": 2.18, "HSE06": 2.3, "DD-PBE0": 2.36}, "r²SCAN": {"lowest_site": {"film's_bonds_changed": {"broken": {"Na–O": 30, "Si–O": 1}, "made": {"Na–O": 30, "Si–O": 1}}, "neighbours_Å": "O 1.95, O 1.99, O 1.99, O 2.02", "guest's_Bader_charge_e": 1.4, "cell's_moment_μB": 4.0, "guest's_Hirshfeld_moment_μB": 3.59, "highest_filled_level": {"over_the_film's_valence_edge_eV": 1.42, "share_on_the_guest": 0.86}, "lowest_empty_level": {"over_the_film's_valence_edge_eV": 2.94, "share_on_the_guest": 0.78}, "film's_strain_energy_eV": 3.81, "atoms_within_3.6_Å_of_the_guest_xyz": "O 0.45 1.71 0.83; O 1.30 -1.10 1.03; O 0.37 -0.39 -1.92; O -2.01 0.03 -0.20; Si 1.59 2.52 0.05; Na -1.91 -2.30 0.42; Si -0.05 -1.86 -2.45; Na -0.74 1.69 -2.66; O -0.68 -2.86 -1.39; O 1.23 2.63 -1.57; Si 1.32 -1.74 2.49; Na -2.40 0.37 2.30; Na 3.42 -0.05 0.70; Si -3.30 0.40 -1.06; Na 1.95 -2.85 -0.64"}, "highest_top": {"distance_from_the_lowest_site_Å": 3.9, "film's_bonds_changed_since_then": {"broken": {"Na–O": 10}, "made": {"Na–O": 13}}, "neighbours_Å": "O 1.80, O 1.88, O 2.05", "guest's_Bader_charge_e": 1.36, "cell's_moment_μB": 4.0, "guest's_Hirshfeld_moment_μB": 3.55, "highest_filled_level": {"over_the_film's_valence_edge_eV": -0.07, "share_on_the_guest": 0.9}, "lowest_empty_level": {"over_the_film's_valence_edge_eV": 1.72, "share_on_the_guest": 0.8}, "film's_strain_energy_eV": 3.1, "atoms_within_3.6_Å_of_the_guest_xyz": "O 1.28 0.66 -1.08; O -1.12 1.23 0.87; O 0.01 -1.77 1.02; Si -1.39 0.66 2.36; Na 0.66 2.87 0.16; Na 2.03 -1.50 -1.65; O 2.38 -0.87 1.64; Si -1.55 -2.14 1.49; O -2.11 -0.80 2.19; O 0.03 0.48 3.12; Si 1.56 -2.25 1.59; O -2.33 -2.42 0.10; Si 1.94 1.45 -2.34; Na -2.84 2.13 -0.29"}, "hops": [{"top_eV": 1.98, "top_is": "the highest point of a pull or a band, as no saddle converged", "neighbours_at_the_top_Å": "O 1.96, O 2.01, O 2.15, O 2.31", "next_site_eV": 0.65, "neighbours_there_Å": "O 1.87, O 1.88, O 1.90, Na 2.82", "guest_moves_Å": 2.5, "film's_largest_move_Å": 2.6, "lesser_sites_passed": 3}, {"top_eV": 2.23, "neighbours_at_the_top_Å": "O 1.80, O 1.88, O 2.05", "next_site_eV": 1.55, "neighbours_there_Å": "O 1.88, O 1.98, O 2.15, O 2.20", "guest_moves_Å": 2.8, "film's_largest_move_Å": 1.8, "lesser_sites_passed": 2}, {"top_eV": 1.86, "neighbours_at_the_top_Å": "O 1.87, O 2.12, O 2.13, O 2.35, O 2.41", "next_site_eV": 1.49, "neighbours_there_Å": "O 1.85, O 1.93, O 2.24, O 2.27", "guest_moves_Å": 1.5, "film's_largest_move_Å": 1.3}, {"top_eV": 1.7, "neighbours_at_the_top_Å": "O 1.87, O 1.93, O 2.40, O 2.51, O 2.51, Na 3.01", "next_site_eV": 1.46, "neighbours_there_Å": "O 1.87, O 1.89, O 2.00, Na 3.06", "guest_moves_Å": 1.2, "film's_largest_move_Å": 1.4, "lesser_sites_passed": 2}, {"top_eV": 1.83, "neighbours_at_the_top_Å": "O 1.89, O 1.90, O 2.03, Na 2.83", "next_site_eV": 0.75, "neighbours_there_Å": "O 1.86, O 1.89, O 1.98, Na 2.82, Na 3.24", "guest_moves_Å": 2.2, "film's_largest_move_Å": 1.7, "lesser_sites_passed": 2}, {"top_eV": 1.34, "neighbours_at_the_top_Å": "O 1.92, O 2.00, O 2.09, O 2.22", "next_site_eV": 0.89, "neighbours_there_Å": "O 1.97, O 1.97, O 2.00, O 2.01, Na 2.81, Na 3.46", "guest_moves_Å": 2.3, "film's_largest_move_Å": 2.4, "lesser_sites_passed": 4}], "film's_bonds_changed_at_the_end": {"broken": {"Na–O": 6}, "made": {"Na–O": 6}}, "lasting_change_in_the_film_eV": 0.15}}}, "run_times": ["further relaxations at one charge, in r²SCAN at the searches' cutoff, in our DFT code, 2 runs (109 atoms): 164 to 172 s each on one H100.", "a stretch of the search for hops, in r²SCAN at the searches' cutoff, in our DFT code, 8 runs (109 atoms): 824 to 2,973 s each on one H100.", "searches for saddles and their ends with a learned potential, and not DFT, 6 runs (109 atoms): 380 to 780 s each on one shared H100.", "saddles from proposed paths, in r²SCAN at the searches' cutoff, in our DFT code, 3 runs (109 atoms): 198 to 467 s each on one H100.", "relaxations of the film with the guest taken out, in r²SCAN at the searches' cutoff, in our DFT code, 4 runs (108 atoms): 275 to 399 s each on 4 vCPUs (AMD EPYC 9755).", "single points in r²SCAN, with the search for lower states, in our DFT code, 10 runs (108 to 109 atoms): 106 to 1,119 s each on 8 vCPUs (AMD EPYC 9755).", "bands that could complete a lower chain, in r²SCAN at the searches' cutoff, in our DFT code, 3 runs (109 atoms): 47 to 83 s each on one H100.", "single points in r²SCAN, then r²SCAN+rVV10, then PBEsol, with the search for lower states, in our DFT code, 5 runs (109 atoms): 296 to 437 s each on 8 vCPUs (AMD EPYC 9755).", "single points in HSE06, then DD-PBE0, with the search for lower states, in our DFT code, 5 runs (109 atoms): 39 to 53 s each on one H100."]}